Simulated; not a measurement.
{"material": "amorphous SiO₂/largely crystalline HfO₂ with an oxide layer of 75% Sn and 25% La", "family": "dipole layers between amorphous silica and largely crystalline hafnia", "design": {"dopant": "Sn", "codopant": "La", "share": 25}, "added_cations_1e14_per_cm2": {"La": 1.81, "Sn": 5.44}, "method": "Learned potentials made this structure. NEP89 quenched the two films, and PET-MAD relaxed them, and then, with every mass set to 25 u, melted the middle of the stack at 5000 K, held it at 3200 K for 4.5 ps, cooled it to 1400 K in 9 ps and then to 100 K, and relaxed it. r²SCAN at 500 eV (PAW, Γ point, dipole correction) then relaxed it for up to 12 steps, towards 0.12 eV/Å. Atoms tagged 0 stayed where the potentials put them, and those tagged 2 moved as one body. The undoped stacks' and crystalline oxides' values were calculated beforehand in the DFT code, with the same PAW files. A threshold shift is the vacuum step of a blank, which is the same stack with a layer of HfO₂, less this stack's.", "check_against_measurements": "This method missed its check: for six elements, differences between mean shifts were 0.32 V off, where 0.25 was allowed and predicting no change gives 0.44. That supports a large change's direction, and not its size. The other quantities are unchecked. No measured shift was compared for Sn.", "limits": "There is no silicon channel, gate metal or fixed charge, and the layer was put at the interface by hand. The potentials have no explicit long-range electrostatics. PET-MAD's energies favour large dipoles more than r²SCAN's do, so it probably exaggerates differences between layers. The slab's free faces can set its gap. The melt's height is fixed by an assumed volume for each oxide, which the added thickness mostly repeats.", "note": "This is one small glass. Its step scatters from glass to glass by 0.6 to 1.2 V, depending on the layer, so only the mean of many is a prediction. A state's shares are as the DFT code divides it among the atoms, and another division would give other shares.", "zero_of_the_shifts": "The blank only adds HfO₂ to HfO₂, which should shift nothing, yet its vacuum step lies 0.26 ± 0.05 V from that of the stack with no layer, for an unknown cause. So the zero of these shifts is unsure by about that much, and those from the blank were mostly more negative than the measured ones. This layer's mean shift is negative from the blank and positive from the stack with no layer, so the calculation doesn't show which way it moves a threshold.", "threshold_shift_of_all_cells_V": {"mean": -0.218, "standard_error": 0.074, "cells": 124, "mean_from_the_stack_with_no_layer": 0.048}, "left_out_of_the_mean_because": "the gap was under 0.2 eV", "r2SCAN": {"vacuum_step_hafnia_less_silica_eV": -1.254, "slab_gap_eV": 0.026, "highest_filled_state_shares": {"O": 0.96, "Si": 0.01, "Hf": 0.03, "Sn": 0.0, "La": 0.0}, "lowest_empty_state_shares": {"O": 0.96, "Si": 0.02, "Hf": 0.01, "Sn": 0.01, "La": 0.01}, "threshold_shift_V": -0.523, "largest_force_left_eV_per_angstrom": 0.096, "dopants": {"La": {"effective_coordination_number": 6.18, "oxygen_bond_angstrom": 2.435, "share_of_its_oxygens_on_Si": 0.58, "share_of_its_oxygens_on_Hf": 0.42}, "Sn": {"effective_coordination_number": 4.77, "oxygen_bond_angstrom": 2.073, "share_of_its_oxygens_on_Si": 0.67, "share_of_its_oxygens_on_Hf": 0.41}}, "Si_O_Si_bridges": 39, "oxygens_on_one_Si": 20, "O_O_bonds": 0}, "structure_from_the_learned_potentials": {"cell_angstrom": [10.5, 10.5, 30.0], "elements": "O O Si O Si Si Si O O O O Si O O O O O O O Si O Si O Si O Si Si O O Si O Si O O O O O Si O O Si O Si Si O O Si O O O O Si Si O O O Si O Si O O O O O O O O Si O Si Si O O O O O Hf O O Hf Hf Hf O O Hf O O O O O Hf O O Hf Hf Hf Hf O O O O O Hf O Hf O O O Hf O O O O O O O Hf Hf Hf Hf Hf O Hf Hf O O O O O O Hf O O Hf O O O Hf O O Hf O O O O Sn Sn O O O La O Sn O La O O O O O O O Sn Sn Sn O O", "tags": "10101110010010010110101010010010010000111011101000000100111001110110001011212111111121122221121212111121122121122222111111212111111121111221111111111111111111111111111", "positions_angstrom": [[3.426, 1.342, 10.151], [4.858, 1.587, 7.77], [4.901, 6.768, 9.689], [4.294, 5.002, 6.849], [10.224, 2.958, 11.705], [2.524, 2.134, 11.314], [2.886, 5.981, 14.847], [9.667, 4.363, 6.253], [8.791, 8.791, 8.396], [1.112, 2.792, 10.824], [9.619, 6.216, 7.916], [8.195, 3.984, 6.874], [5.614, 7.844, 10.693], [8.882, 0.385, 5.302], [7.023, 5.058, 6.518], [9.217, 3.924, 10.894], [2.601, 3.229, 6.037], [1.481, 1.123, 18.479], [7.674, 1.899, 10.508], [2.325, 1.642, 6.138], [0.264, 4.608, 20.209], [7.65, 1.052, 6.148], [0.515, 8.217, 15.85], [9.894, 7.629, 8.653], [4.084, 0.976, 13.89], [5.708, 5.776, 7.105], [1.197, 8.036, 6.377], [9.508, 1.551, 12.196], [0.794, 8.129, 7.974], [0.125, 5.529, 6.823], [8.014, 7.312, 11.596], [8.999, 10.402, 8.402], [2.305, 1.253, 7.741], [6.812, 0.745, 13.981], [0.942, 1.291, 5.395], [7.701, 0.554, 7.7], [5.988, 5.991, 8.693], [3.509, 1.893, 8.648], [9.915, 5.829, 15.672], [7.218, 10.225, 11.312], [6.491, 7.573, 12.089], [0.524, 9.231, 5.524], [10.337, 7.176, 14.696], [2.535, 0.549, 13.808], [8.201, 2.92, 14.856], [8.339, 3.732, 8.471], [6.898, 3.818, 14.578], [3.242, 3.494, 8.657], [4.696, 9.592, 7.214], [5.389, 7.23, 6.444], [7.774, 2.646, 6.095], [4.857, 0.524, 6.512], [4.173, 8.086, 7.121], [6.453, 4.11, 10.525], [3.883, 7.493, 8.615], [3.593, 0.827, 5.529], [7.848, 3.45, 10.062], [3.507, 7.279, 15.587], [9.463, 7.978, 11.701], [1.544, 5.079, 7.483], [6.196, 0.616, 5.614], [9.516, 0.352, 9.832], [5.916, 6.221, 12.707], [10.174, 7.549, 10.274], [0.556, 6.672, 5.756], [9.447, 9.559, 12.037], [9.482, 0.165, 14.894], [10.387, 0.167, 5.882], [2.803, 8.039, 6.261], [2.924, 4.26, 7.252], [8.669, 0.412, 11.218], [10.269, 0.291, 7.492], [4.982, 2.664, 21.389], [8.537, 1.016, 21.882], [6.062, 4.436, 22.875], [3.255, 0.23, 16.441], [1.788, 6.183, 23.851], [4.966, 6.217, 21.216], [2.298, 9.477, 14.066], [2.129, 6.049, 19.709], [7.95, 6.275, 16.387], [2.08, 1.975, 16.855], [2.859, 4.759, 15.925], [8.358, 7.892, 21.981], [9.473, 0.934, 23.629], [9.736, 2.391, 19.549], [2.936, 4.243, 20.233], [6.061, 0.936, 22.882], [8.259, 2.684, 23.976], [3.117, 7.934, 23.813], [6.95, 6.189, 22.256], [9.162, 10.219, 18.126], [0.701, 6.472, 18.244], [1.788, 9.68, 23.855], [3.985, 7.988, 21.965], [6.951, 2.685, 22.257], [1.284, 2.784, 20.05], [8.257, 6.178, 23.972], [8.72, 7.76, 14.959], [0.172, 9.116, 19.842], [3.635, 0.98, 19.989], [2.849, 7.96, 20.183], [9.474, 4.434, 23.616], [3.702, 6.006, 18.442], [5.25, 2.224, 19.286], [3.113, 0.932, 23.802], [0.036, 2.676, 22.913], [5.772, 3.502, 15.763], [6.951, 9.686, 22.26], [8.475, 4.337, 21.891], [2.557, 6.141, 21.963], [8.256, 9.68, 23.982], [0.035, 6.182, 22.916], [0.035, 9.68, 22.924], [6.06, 7.936, 22.883], [0.748, 4.429, 24.689], [3.955, 4.418, 21.982], [4.071, 0.89, 22.046], [7.165, 9.515, 18.242], [8.723, 4.184, 19.849], [4.556, 4.526, 17.07], [2.518, 2.656, 21.999], [9.473, 7.934, 23.625], [10.322, 8.478, 17.944], [3.115, 4.436, 23.801], [6.192, 0.863, 18.216], [1.84, 9.028, 17.896], [2.606, 9.731, 21.97], [5.457, 4.148, 18.852], [7.625, 9.913, 20.272], [5.659, 6.372, 19.161], [5.023, 9.672, 21.466], [0.747, 0.934, 24.698], [9.473, 0.408, 20.069], [8.424, 7.74, 17.786], [0.244, 2.944, 16.203], [8.796, 4.835, 17.832], [1.786, 2.681, 23.849], [0.746, 7.929, 24.696], [3.988, 2.564, 17.479], [2.073, 9.972, 19.803], [6.098, 5.987, 17.18], [7.344, 5.831, 20.194], [0.859, 0.865, 20.825], [1.364, 6.337, 14.34], [9.958, 2.048, 14.541], [0.219, 4.728, 17.176], [1.551, 1.434, 14.815], [5.79, 8.276, 18.951], [10.262, 7.297, 12.987], [5.448, 1.027, 15.834], [3.429, 5.423, 13.408], [5.043, 4.668, 11.951], [1.627, 3.691, 18.136], [5.737, 1.184, 12.046], [4.031, 5.718, 10.561], [6.109, 3.431, 13.193], [7.187, 2.753, 20.211], [6.824, 9.56, 16.219], [6.453, 8.656, 13.294], [2.067, 0.94, 12.294], [0.176, 3.526, 13.175], [2.462, 8.938, 15.972], [1.553, 5.496, 12.301], [7.842, 9.587, 14.439], [3.604, 3.182, 11.878], [7.288, 5.352, 14.792]]}, "structure_after_r2SCAN": {"cell_angstrom": [10.5, 10.5, 30.0], "elements": "O O Si O Si Si Si O O O O Si O O O O O O O Si O Si O Si O Si Si O O Si O Si O O O O O Si O O Si O Si Si O O Si O O O O Si Si O O O Si O Si O O O O O O O O Si O Si Si O O O O O Hf O O Hf Hf Hf O O Hf O O O O O Hf O O Hf Hf Hf Hf O O O O O Hf O Hf O O O Hf O O O O O O O Hf Hf Hf Hf Hf O Hf Hf O O O O O O Hf O O Hf O O O Hf O O Hf O O O O Sn Sn O O O La O Sn O La O O O O O O O Sn Sn Sn O O", "tags": "10101110010010010110101010010010010000111011101000000100111001110110001011212111111121122221121212111121122121122222111111212111111121111221111111111111111111111111111", "positions_angstrom": [[3.449, 1.327, 10.143], [4.858, 1.587, 7.77], [4.899, 6.76, 9.66], [4.294, 5.002, 6.849], [10.264, 2.938, 11.698], [2.55, 2.129, 11.3], [2.972, 5.911, 14.752], [9.667, 4.363, 6.253], [8.791, 8.791, 8.396], [1.148, 2.798, 10.808], [9.619, 6.216, 7.916], [8.195, 3.984, 6.874], [5.639, 7.831, 10.645], [8.882, 0.385, 5.302], [7.023, 5.058, 6.518], [9.224, 3.867, 10.888], [2.601, 3.229, 6.037], [1.607, 1.0, 18.415], [7.657, 1.866, 10.54], [2.325, 1.642, 6.138], [0.375, 4.42, 20.103], [7.65, 1.052, 6.148], [0.57, 8.131, 15.758], [9.894, 7.629, 8.653], [4.167, 0.863, 13.797], [5.708, 5.776, 7.105], [1.197, 8.036, 6.377], [9.566, 1.505, 12.16], [0.794, 8.129, 7.974], [0.125, 5.529, 6.823], [8.062, 7.246, 11.508], [8.999, 10.402, 8.402], [2.305, 1.253, 7.741], [6.951, 0.644, 13.838], [0.942, 1.291, 5.395], [7.701, 0.554, 7.7], [5.988, 5.991, 8.693], [3.509, 1.893, 8.648], [10.02, 5.726, 15.594], [7.224, 10.187, 11.124], [6.548, 7.545, 11.986], [0.524, 9.231, 5.524], [10.411, 7.075, 14.621], [2.599, 0.47, 13.744], [8.207, 2.658, 14.73], [8.339, 3.732, 8.471], [6.964, 3.661, 14.496], [3.242, 3.494, 8.657], [4.696, 9.592, 7.214], [5.389, 7.23, 6.444], [7.774, 2.646, 6.095], [4.857, 0.524, 6.512], [4.173, 8.086, 7.121], [6.466, 4.077, 10.509], [3.883, 7.493, 8.615], [3.593, 0.827, 5.529], [7.865, 3.432, 10.04], [3.59, 7.212, 15.484], [9.49, 7.945, 11.677], [1.544, 5.079, 7.483], [6.196, 0.616, 5.614], [9.543, 0.334, 9.837], [6.005, 6.226, 12.697], [10.226, 7.588, 10.263], [0.556, 6.672, 5.756], [9.32, 9.52, 12.086], [9.642, 0.086, 14.827], [10.387, 0.167, 5.882], [2.803, 8.039, 6.261], [2.924, 4.26, 7.252], [8.692, 0.42, 11.203], [10.269, 0.291, 7.492], [5.093, 2.403, 21.307], [8.632, 0.762, 21.786], [6.164, 4.169, 22.78], [3.326, 0.11, 16.318], [1.89, 5.915, 23.757], [5.078, 5.963, 21.117], [2.348, 9.396, 13.962], [2.232, 5.782, 19.611], [8.03, 6.112, 16.318], [2.164, 1.863, 16.797], [2.992, 4.654, 15.77], [8.45, 7.634, 21.872], [9.575, 0.666, 23.535], [9.855, 2.188, 19.476], [3.076, 3.979, 20.126], [6.163, 0.668, 22.788], [8.361, 2.416, 23.882], [3.219, 7.667, 23.718], [7.052, 5.921, 22.162], [9.266, 10.045, 18.054], [0.809, 6.322, 18.152], [1.89, 9.412, 23.761], [4.067, 7.723, 21.866], [7.053, 2.418, 22.162], [1.406, 2.567, 19.977], [8.359, 5.911, 23.877], [8.774, 7.634, 14.832], [0.277, 8.922, 19.763], [3.753, 0.722, 19.902], [2.932, 7.704, 20.085], [9.576, 4.167, 23.522], [3.816, 5.793, 18.344], [5.345, 2.042, 19.221], [3.215, 0.665, 23.708], [0.138, 2.409, 22.819], [5.839, 3.343, 15.653], [7.053, 9.419, 22.165], [8.575, 4.078, 21.793], [2.668, 5.871, 21.865], [8.358, 9.413, 23.888], [0.137, 5.914, 22.821], [0.137, 9.412, 22.83], [6.162, 7.668, 22.789], [0.85, 4.162, 24.595], [4.067, 4.158, 21.906], [4.183, 0.623, 21.964], [7.268, 9.335, 18.165], [8.834, 3.964, 19.76], [4.625, 4.353, 16.996], [2.633, 2.407, 21.907], [9.575, 7.667, 23.531], [10.428, 8.3, 17.884], [3.217, 4.168, 23.707], [6.255, 0.65, 18.144], [1.935, 8.889, 17.798], [2.71, 9.47, 21.876], [5.594, 3.955, 18.753], [7.742, 9.658, 20.182], [5.774, 6.149, 19.084], [5.132, 9.397, 21.375], [0.849, 0.667, 24.604], [9.598, 0.214, 19.988], [8.521, 7.582, 17.662], [0.296, 2.825, 16.169], [8.875, 4.674, 17.738], [1.889, 2.414, 23.755], [0.848, 7.661, 24.602], [4.087, 2.39, 17.399], [2.196, 9.748, 19.724], [6.191, 5.783, 17.069], [7.466, 5.611, 20.108], [0.979, 0.648, 20.745], [1.453, 6.276, 14.227], [10.076, 1.972, 14.485], [0.3, 4.612, 17.107], [1.652, 1.378, 14.749], [5.915, 8.05, 18.823], [10.342, 7.28, 12.914], [5.526, 0.877, 15.812], [3.524, 5.438, 13.282], [5.079, 4.663, 11.95], [1.764, 3.608, 18.032], [5.669, 1.17, 11.99], [4.057, 5.717, 10.569], [6.155, 3.355, 13.097], [7.288, 2.51, 20.113], [6.952, 9.459, 16.104], [6.544, 8.735, 13.11], [2.108, 0.913, 12.253], [0.2, 3.466, 13.17], [2.512, 8.837, 15.87], [1.694, 5.643, 12.124], [8.028, 9.511, 14.391], [3.672, 3.132, 11.865], [7.471, 5.155, 14.677]]}, "run_times": ["melt and quench of 2 cells with the learned potential PET-MAD, 64 runs (167 atoms): 2,199 to 6,487 s each on 4 vCPUs (AMD EPYC, Intel Xeon).", "r²SCAN relaxation, 127 runs (167 atoms): 126 to 1,233 s each on 16 vCPUs (AMD EPYC, Intel Xeon).", "HSE06 single point, 4 runs (167 atoms): 661 to 1,401 s each on 16 vCPUs (AMD EPYC, Intel Xeon)."]}